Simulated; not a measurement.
{"formula": "CuZnCl3", "space_group": "C2/m", "property": "band gap", "method": {"name": "HSE06, without phonons or spin–orbit coupling, but for the values that name the coupling", "program": "dft", "known_error": "In our tests on 80 compounds of Cu or Ag, HSE06 missed the measured gap by 0.35 eV on average, and was usually too narrow."}, "notes": ["Coordinates of k are in the reciprocal axes of the conventional cell.", "The remaining notes are on the crystal's structure and ground state.", "r²SCAN binds monovalent Cu in halides too weakly against divalent Cu and the metal, by 0.3 to 0.5 eV for each Cu atom in our tests against measurement. So it makes the real CuCl, CuBr and CuI unstable, and halides with less Cu too stable."], "structure": {"cell": {"a": 12.386, "b": 3.682, "c": 9.845, "beta": 95.9}, "sites": [["Cu", "4i", 0.1857, 0, 0.326], ["Zn", "4i", 0.4175, 0, 0.2109], ["Cl", "4i", 0.1353, 0, 0.9149], ["Cl", "4i", 0.3562, 0, 0.4178], ["Cl", "4i", 0.3958, 0, 0.7701]], "relaxed_in": "r²SCAN+rVV10", "starting_structure": "a calculated one from the Alexandria database"}, "values": {"band_gap_eV": 3.29, "gap_type": "indirect", "valence_top_at": "zone-boundary point k = (1, 0, 0)", "conduction_bottom_at": "Γ", "least_direct_gap_eV": 3.35, "least_direct_gap_at": "Γ", "band_gap_with_spin_orbit_eV": 3.28}, "ground_state": {"method": "r²SCAN+rVV10", "program": "dft", "energy_above_hull_meV_per_atom": 60, "band_gap_eV": 1.86, "magnetic_order": "none"}, "notes_on_the_results": {"notes": ["The gap with spin–orbit coupling is HSE06's, less the 0.01 eV that the coupling takes from the gap in r²SCAN on this structure."]}, "run_times": {"this_property": ["HSE06 single point (10 atoms, 48 k-points): 20 s on 16 vCPUs (Intel Xeon).", "r²SCAN single point, 2 runs (10 atoms): 10 s (40 k-points) and 22 s (180 k-points) on 4 vCPUs (Intel Xeon).", "r²SCAN single point with band energies (10 atoms, 40 k-points, bands at 99 k-points): 12 s on 16 vCPUs (Intel Xeon).", "r²SCAN single point with band energies (10 atoms, 40 k-points, bands at 20 k-points): 12 s on 4 vCPUs (Intel Xeon).", "r²SCAN+SOC single point with band energies (10 atoms, 40 k-points, with a search for the band edges over many further k-points): 13 s on 16 vCPUs (Intel Xeon).", "Together these used 15 vCPU-minutes.", "Of these, the runs added for a study of the band edges with spin–orbit coupling (methods run: r²SCAN, r²SCAN+SOC) used 9.6 vCPU-minutes.", "A calculation may also rest on runs that weren't added for it."]}}